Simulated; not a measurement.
{"formula": "Ti6NiGa2", "space_group": "P-62m", "property": "electric field gradients and quadrupole couplings", "method": {"name": "r²SCAN", "program": "our DFT code", "known_error": "In our tests on 74 crystals, none a known magnet or with a U, 83 quadrupole couplings lay typically 10% from the measured ones, but small ones can be far off, and in four salts with nearly degenerate d orbitals Fe's Mössbauer splittings were mostly 1.6 to 3 times too large."}, "notes": ["The gradients are for atoms at rest. Vzz is the tensor's principal value of largest size. A coupling is the size of eQVzz/h, for the isotope's tabulated quadrupole moment Q (Stone, IAEA, INDC(NDS)-0833, 2021). A site's number counts its element's sites in the structure's order.", "The gradient at Ni is less sure than the known error says. In our repeats of gradients over 0.3 × 10²¹ V/m² that passed our other checks, our DFT code's and VASP's sizes differed by over a quarter at 17 of 48 sites of Ni and 12 of 44 of Ir, against 4% of all others.", "The remaining notes are on the crystal's structure and ground state.", "r²SCAN can give a metal moments that are too large, or that the real one lacks, and can choose the wrong order."], "caution": "Some of these results are doubtful; see the notes after them.", "structure": {"cell": {"a": 7.301, "c": 3.116}, "sites": [["Ti", "3f", 0.3972, 0, 0], ["Ti", "3g", 0.7441, 0, 0.5], ["Ni", "1a", 0, 0, 0], ["Ga", "2d", "1/3", "2/3", 0.5]], "relaxed_in": "r²SCAN", "starting_structure": "a calculated one from the Alexandria database"}, "values": {"sites": {"Ti1": {"Vzz_1e21_V_per_m2": 3.85, "asymmetry": 0.99, "isotope": "49Ti", "quadrupole_coupling_size_MHz": 23.0, "highest_NQR_line_MHz": 4.4}, "Ti2": {"Vzz_1e21_V_per_m2": -0.66, "asymmetry": 0.23, "isotope": "49Ti", "quadrupole_coupling_size_MHz": 3.93, "highest_NQR_line_MHz": 0.837}, "Ni": {"Vzz_1e21_V_per_m2": 9.14, "asymmetry": 0.0, "isotope": "61Ni", "quadrupole_coupling_size_MHz": 35.8, "highest_NQR_line_MHz": 17.9}, "Ga": {"Vzz_1e21_V_per_m2": 10.1, "asymmetry": 0.04, "Vzz_axis": "along c", "isotope": "69Ga", "quadrupole_coupling_size_MHz": 41.9, "highest_NQR_line_MHz": 21.0}}}, "ground_state": {"method": "r²SCAN", "program": "our DFT code", "energy_above_hull_meV_per_atom": 0, "magnetic_order": "antiferromagnetic"}, "notes_on_the_results": {"notes": ["By Löwdin's projections, Ga's p orbital along the axis of Vzz holds 0.77 electrons, and the two across it 1.03 each on average. These counts move charge from anions to cations, so they compare only between sites with like neighbours, and to about 0.03 electron. In our tests such counts followed large changes of a gradient, but not always those of about 10%.", "At Ti1, Ti2 and Ni, a coarser mesh of k-points may change the gradient by up to a quarter, or by 0.04 × 10²¹ V/m² where it is small.", "The gradients are those of the magnetic state, whose order, uneven filling of the orbitals or slight distortion can give a site a gradient or an asymmetry that the structure's symmetry forbids. Where it makes a site's atoms differ, the largest is given. Vzz runs from +3.64 to +3.85 at Ti1 and from −0.66 to −0.38 at Ti2. An NQR line leaves out the hyperfine field of that order, which would split it.", "Where the asymmetry is near 1, Vzz's sign and axis say little."]}, "run_times": {"this_property": ["Our DFT code, r²SCAN single point with electric field gradients, 2 runs (18 atoms, spin-polarised): 73 s (300 k-points) and 2.6 min (720 k-points) on 16 vCPUs (AMD EPYC).", "Our DFT code, r²SCAN single point (18 atoms, 512 k-points, spin-polarised): 2.0 min on 16 vCPUs (AMD EPYC).", "Together these used 93 vCPU-minutes."]}}